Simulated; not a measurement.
{"formula": "LiCu3TiS4", "space_group": "P-43m", "property": "spin–orbit splittings at the band edges", "method": {"name": "r²SCAN with spin–orbit coupling", "program": "dft", "known_error": "In our tests on 11 semiconductors with no atom heavier than tellurium, r²SCAN's split-off energies were typically 5% under the measured ones (in Carrier and Wei, arXiv:cond-mat/0403409), while its gaps are usually too narrow, and its spin splittings have had only one test against measurement (Sakano et al., arXiv:1205.3005)."}, "notes": ["The bands, and so the gap, were made self-consistent with spin–orbit coupling, with no atom moved.", "The remaining notes are on the crystal's structure and ground state.", "r²SCAN puts Cu's and Ag's filled d levels too high, so such a compound's gap is typically 0.6 to 1.1 eV too narrow, and can close."], "structure": {"cell": {"a": 5.475}, "sites": [["Li", "1a", 0, 0, 0], ["Cu", "3c", 0, 0.5, 0.5], ["Ti", "1b", 0.5, 0.5, 0.5], ["S", "4e", 0.2603, 0.2603, 0.2603]], "relaxed_in": "r²SCAN", "starting_structure": "a calculated one, made by putting other elements into a structure from the Materials Project or the Crystallography Open Database and relaxing it with the learned potential PET-OMat"}, "values": {"r²SCAN_gap_without_the_coupling_eV": 1.72, "r²SCAN_gap_with_the_coupling_eV": 1.68, "valence_top_at": "R", "conduction_bottom_at": "X", "valence_split_off_energy_eV": 0.056, "valence_spin_splitting_meV": 0, "valence_spin_splitting_coefficient_α_eV_Å": "under 0.05", "conduction_spin_splitting_meV": 0, "conduction_spin_splitting_coefficient_α_eV_Å": "under 0.05"}, "measured": ["Measured: band gap 2.23 eV (powder, diffuse reflectance)."], "ground_state": {"method": "r²SCAN", "program": "dft", "energy_above_hull_meV_per_atom": 0, "magnetic_order": "none"}, "notes_on_the_results": {"notes": ["Without the coupling, the valence edge at R is a threefold level. With it, the edge there is twofold, counting spins, and a fourfold level lies 56 meV lower, which is the split-off energy. The coupling has the reverse of its sign in p orbitals, so papers often give this energy a minus sign.", "Without the coupling, the conduction edge isn't a threefold level that lies clear of the other bands, so it gets no split-off energy.", "Spins at the valence edge: the band's two branches lie within 1 meV of each other. Near R they have no splitting that is linear in k, or one with a coefficient under 0.05 eV Å.", "Spins at the conduction edge: the band's two branches lie within 1 meV of each other. Near X they have no splitting that is linear in k, or one with a coefficient under 0.05 eV Å. The fit gives about 0.037, which is too small to be resolved here."]}, "run_times": {"this_property": ["r²SCAN+SOC single point with band energies (9 atoms, 54 k-points, with a search for the band edges over many further k-points): 9 s on 16 vCPUs (AMD EPYC)."]}}